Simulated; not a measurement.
{"formula": "PbZrO3", "space_group": "Amm2", "property": "thermal expansion", "method": {"name": "harmonic phonons by finite displacements in r²SCAN", "program": "Our DFT code for the forces and phonopy 4.13 for the interpolation, with our own scripts for the force constants and sums", "known_error": "In our tests of r²SCAN, 11 of 136 crystals with a measured structure had an imaginary mode, and in 7 crystals whose lowest mode was at 20i to 73i cm⁻¹, VASP's lay within 9 cm⁻¹ of it."}, "notes": ["Wavevectors q are in the reciprocal axes of the conventional cell.", "The vibrations are calculated without spin–orbit coupling, which can shift them with such heavy atoms.", "The remaining notes are on the crystal's structure and ground state.", "A real form can lie above another if it is made at high pressure or temperature. DFT can also misrank two forms, as r²SCAN puts rutile above anatase, and hcp Co above bcc.", "The gap in r²SCAN is typically 20 to 30% too narrow, by our tests.", "With spin–orbit coupling a gap in r²SCAN is usually too narrow, so it needn't be nearer the real one than the gap without."], "caution": "Some of these results are doubtful; see the notes after them.", "values": {"mean_linear_expansion_at_300_K_1e-6_per_K": null}, "structure": {"cell": {"a": 4.134, "b": 5.894, "c": 6.024}, "sites": [["Pb", "2a", 0, 0, 0], ["Zr", "2b", 0.5, 0, 0.4408], ["O", "2a", 0, 0, 0.389], ["O", "4e", 0.5, 0.2342, 0.1516]], "relaxed_in": "r²SCAN", "starting_structure": "a calculated one from the Materials Project"}, "ground_state": {"method": "r²SCAN", "program": "our DFT code", "energy_above_hull_meV_per_atom": 41, "magnetic_order": "none"}, "notes_on_the_results": {"notes": ["No expansion was calculated, since the quasi-harmonic approximation needs every phonon to be real.", "There are imaginary modes at 7 of the 8 wavevectors that were calculated. The lowest calculated mode is 100i cm⁻¹ at q = (1/2, 0, 1). It has 98% of its kinetic energy on O. O moves furthest. So the crystal would distort at 0 K, unless zero-point motion prevents it. Heat can make such a structure stable, which harmonic phonons can't show.", "The remaining notes are on the crystal's structure and ground state.", "Another structure of this formula, a measured one (COD 2003071) in space group Pbam, lies 8 meV per atom below the crystal."]}, "run_times": {"this_property": ["Our DFT code, r²SCAN single point, 44 runs: from 7 s (5 atoms, 256 k-points) to 30 s (10 atoms, 128 k-points) on 4 vCPUs, summing to 11 min.", "Our DFT code, r²SCAN single point, 17 runs (20 atoms, 64 k-points): 8 to 15 s each on 16 vCPUs, summing to 2.8 min.", "Our DFT code, r²SCAN DFPT permittivity and Born charges with their ground state (5 atoms, 128 k-points, further k-points of its own for the field's response): 14 s on 4 vCPUs (AMD EPYC).", "phonopy, phonon spectrum and thermal properties from given force constants (5 atoms): 2 s on 4 vCPUs (AMD EPYC).", "phonopy, phonon density of states from given force constants (5 atoms): 2 s on 4 vCPUs (AMD EPYC).", "Together these used 89 vCPU-minutes."]}}